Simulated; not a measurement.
{"formula": "Hf3CoSi3", "space_group": "C2/m", "property": "magnetic moments under pressure", "method": {"name": "r²SCAN, from cells of slightly less and more volume with the shape and atoms relaxed, at 0 K", "program": "dft", "known_error": "In our tests of r²SCAN on three strongly magnetic metals, the net moment's fall with pressure was within 12% of the measured one in two of them, but three times too small in YFe₂, and in 29 crystals whose d ln m/d ln V was 1 or more, another meta-GGA found no magnetic order in half, and typically differed by a factor of two in the rest."}, "notes": ["The values leave out spin–orbit coupling.", "The remaining notes are on the crystal's structure and ground state.", "r²SCAN can give a metal moments that are too large, or that the real one lacks, and can choose the wrong order."], "values": {"log_moment_slope_with_log_volume": 2.95, "hydrostatic_bulk_modulus_GPa": 168}, "structure": {"cell": {"a": 9.77, "b": 3.821, "c": 12.697, "beta": 110.49}, "sites": [["Hf", "4i", 0.0221, 0, 0.3787], ["Hf", "4i", 0.1055, 0, 0.9191], ["Hf", "4i", 0.2471, 0, 0.2261], ["Co", "4i", 0.2598, 0, 0.5896], ["Si", "4i", 0.3663, 0, 0.4524], ["Si", "4i", 0.3848, 0, 0.9248], ["Si", "4i", 0.46, 0, 0.7618]], "relaxed_in": "r²SCAN", "starting_structure": "a calculated one from the Alexandria database"}, "ground_state": {"method": "r²SCAN", "program": "dft", "energy_above_hull_meV_per_atom": 0, "magnetic_order": "antiferromagnetic"}, "notes_on_the_results": {"notes": ["With 2% less and more volume (steps of 0.02 in ln V), and the shape and atoms relaxed, in the same magnetic order, the pressure changes by +3.50 and −3.22 GPa, which is a bulk modulus of 168 GPa. Each 1% of volume changes a by 0.29%, b by 0.37% and c by 0.34%, and the angles too.", "The integral of the spin density's size, which is 0.16 μB per atom, changes by −6.05% when squeezed and by +5.73% when stretched, so d ln m/d ln V is 2.95."]}, "run_times": {"this_property": ["r²SCAN relaxation in a fixed cell, 7 runs (28 atoms, 240 k-points, spin-polarised): from 46 s (2 steps) to 6.0 min (4 steps) on 16 vCPUs, summing to 20 min."]}}